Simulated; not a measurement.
{"formula": "Cs2SCl4", "space_group": "I4/mmm", "property": "Bader charges", "method": {"name": "r²SCAN+rVV10, with Bader's analysis of the density", "program": "our DFT code", "known_error": "In our tests on over 100 crystals, our DFT code's and VASP's mean charges of an element differed by 0.01 e in the median, and by about 0.3 e at most, in perchlorates, where our DFT code's match a calculation with all the electrons."}, "notes": ["A Bader charge is not an oxidation state: in a salt it's usually smaller, and in an alloy it also counts how the atoms share the space.", "Our own script averages the atoms' charges, and gives any maximum of the density on a bond between two like atoms of a non-metal or metalloid to those atoms.", "The remaining notes are on the crystal's structure and ground state.", "The gap of a halide in r²SCAN+rVV10 is typically 25 to 35% too narrow, by our tests."], "structure": {"cell": {"a": 7.286, "c": 9.424}, "sites": [["Cs", "4d", 0, 0.5, 0.25], ["S", "2a", 0, 0, 0], ["Cl", "8h", 0.23, 0.23, 0]], "relaxed_in": "r²SCAN+rVV10", "starting_structure": "a calculated one from the Alexandria database"}, "values": {"mean_charges_e": {"Cs": 0.88, "S": 0.39, "Cl": -0.53}, "mean_basin_volumes_Å3": {"Cs": 37.4, "S": 23.0, "Cl": 32.0}}, "ground_state": {"method": "r²SCAN+rVV10", "program": "our DFT code", "energy_above_hull_meV_per_atom": 79, "magnetic_order": "none"}, "notes_on_the_results": {"notes": ["The basins leave out 10% of the cell, where the density is under 0.001 electrons per bohr³."]}, "run_times": {"this_property": ["Our DFT code, r²SCAN+rVV10 single point with Bader charges (7 atoms, 144 k-points): 20 s on 4 vCPUs (Intel Xeon)."]}}